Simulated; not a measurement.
{"formula": "Ti4FeRu5", "space_group": "P4/mmm", "property": "relaxed structure and formation energy", "method": {"name": "r²SCAN", "program": "dft", "known_error": "On magnetic metals in our tests, it missed measured formation enthalpies by 0.08 eV per atom and volumes by 2% on average. Its competing phases and elements may have used any of our builds. Put on one zero, their energies agreed within 0.13 meV per atom in nine of ten, but about one magnetic run in fifty ended in another state."}, "notes": ["A learned potential took the relaxation's first steps, and DFT finished it. No distortion of lower symmetry was looked for, except any that an order of spins or orbitals brings, so the crystal may be unstable against one.", "The hull is built from a list of measured and predicted phases of these elements, in the same method. Most of those were relaxed by a learned potential and then loosely by DFT, which in a few left the potential's cell as it was.", "In our tests the cohesive energies of 22 transition metals missed by 0.4 eV per atom on average, and a compound carries its elements' errors in proportion.", "The states at the Fermi level are averaged over about 0.1 eV.", "A label such as Ti1 counts that element's sites, in the structure's order.", "The formation energy is relative to ω-Ti (lower in r²SCAN than its usual form), ferromagnetic bcc Fe and hcp Ru.", "Our list of phases has no other structure of this formula, so none was compared.", "r²SCAN puts the magnetic metals Cr, Fe and Co too low in energy beside many of their compounds, so one that has been made can seem unstable, most of all where that element is among its competing phases. In our tests, the formation energies of CoSb, Co₂P, Zr₂Co, HfCo₂, FeGe, FeSi and Cr₃Si lay about 0.1 to 0.2 eV per atom above measured ones, but those of Pt's alloys with Cr or Fe (CrPt₃, FePt, FePt₃ and Fe₃Pt) lay about as far below.", "r²SCAN can give a metal moments that are too large, or that the real one lacks, and can choose the wrong order."], "caution": "Some of these results are doubtful; see the notes after them.", "values": {"formation_energy_eV_per_atom": -0.663, "energy_above_hull_meV_per_atom": 8, "cohesive_energy_eV_per_atom": 6.15, "band_gap_eV": 0.0, "states_at_fermi_level_per_eV_per_atom": 0.27, "unenhanced_sommerfeld_coefficient_mJ_per_K2_per_mol_of_atoms": 0.64, "density_g_per_cm3": 8.8, "volume_Å3_per_atom": 14.19, "magnetic_order": "antiferromagnetic", "kind_of_order_is_decided_in_this_method": false, "net_moment_μB_per_formula_unit": 0.0, "dimensions_of_bonding": 3, "is_polar": false, "nearest_neighbours_Å": {"Ti–Ru": 2.61, "Fe–Ru": 2.62}, "neighbours": {"Ti1": "8 Ru (4 at 2.61 and 4 at 2.68 Å), 1 Fe at 2.94 Å and 5 Ti (4 at 3.06 and 1 at 3.09 Å)", "Ti2": "8 Ru (4 at 2.64 and 4 at 2.66 Å) and 6 Ti (4 at 3.06, 1 at 3.09 and 1 at 3.10 Å)", "Fe": "8 Ru at 2.62 Å, 2 Ti at 2.94 Å and 4 Fe at 3.06 Å", "Ru1": "8 Ti at 2.66 Å and 6 Ru (2 at 3.05 and 4 at 3.06 Å)", "Ru2": "4 Ti at 2.61 Å, 4 Fe at 2.62 Å and 6 Ru (1 at 2.95, 1 at 3.05 and 4 at 3.06 Å)", "Ru3": "8 Ti (4 at 2.64 and 4 at 2.68 Å) and 6 Ru (2 at 3.05 and 4 at 3.06 Å)"}, "lowest_mixture_of_other_formulas": [{"formula": "TiRu", "space_group": "Pm-3m", "share_of_atoms": 0.8, "formation_energy_eV_per_atom": -0.839, "structure_is_from": "the Materials Project"}, {"formula": "Fe", "share_of_atoms": 0.1}, {"formula": "Ru", "share_of_atoms": 0.1}], "energy_above_that_mixture_meV_per_atom": 8}, "structure": {"cell": {"a": 3.06, "c": 15.16}, "sites": [["Ti", "2g", 0, 0, 0.194], ["Ti", "2g", 0, 0, 0.3979], ["Fe", "1a", 0, 0, 0], ["Ru", "1d", 0.5, 0.5, 0.5], ["Ru", "2h", 0.5, 0.5, 0.0974], ["Ru", "2h", 0.5, 0.5, 0.2985]], "relaxed_in": "r²SCAN", "before_relaxation": {"source": "a calculated one from the Alexandria database", "space_group": "P4/mmm", "cell": {"a": 3.077, "c": 15.237}, "sites": [["Ti", "2g", 0, 0, 0.1935], ["Ti", "2g", 0, 0, 0.3978], ["Fe", "1a", 0, 0, 0], ["Ru", "1d", 0.5, 0.5, 0.5], ["Ru", "2h", 0.5, 0.5, 0.097], ["Ru", "2h", 0.5, 0.5, 0.2983]]}}, "notes_on_the_results": {"notes": ["The magnetic order is undecided, since the lowest states are too close to rank with confidence.", "Its electrons could fill whole bands, but these overlap the next by at least 1.56 eV."]}, "run_times": {"relaxation_and_ground_state": ["The learned potential PET-OMat, first guess at the structure, which DFT may not use (10 atoms): 9 s on 4 vCPUs (AMD EPYC).", "r²SCAN single point, 5 runs (10 atoms): from 10 s (64 k-points, spin-polarised) to 20 s (512 k-points, spin-polarised, light settings) on 4 vCPUs (AMD EPYC), summing to 68 s.", "r²SCAN single point, 10 runs (spin-polarised): from 10 s (20 atoms, 128 k-points, light settings) to 54 s (40 atoms, 128 k-points, light settings) on 16 vCPUs (AMD EPYC), summing to 4.1 min.", "r²SCAN relaxation, 3 runs (spin-polarised): from 12 s (10 atoms, 288 k-points, 4 steps) to 45 s (20 atoms, 338 k-points, 3 steps) on 16 vCPUs (AMD EPYC), summing to 76 s.", "r²SCAN single point with band energies (20 atoms, 338 k-points, bands at 120 k-points, spin-polarised): 50 s on 16 vCPUs (AMD EPYC).", "Together these used 1.7 vCPU-hours."]}}